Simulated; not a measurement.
{"formula": "CaSiN2", "space_group": "Pbca", "property": "point defect", "of": {"defect": "interstitial Si"}, "method": {"name": "HSE06 supercell at one k-point, with the atoms held where r²SCAN left them after a search in PBEsol, and corrected for its size", "program": "VASP 6.6.1, with our DFT code for the band gap and the permittivities, and pydefect 0.10.1 for the correction", "known_error": "This sort of defect wasn't checked systematically, but donors' levels deeper than 0.1 eV were 0.3 eV from measured ones on average, and anion vacancies' 0.5 eV."}, "notes": ["Charges from +4 to −4 were calculated, in a supercell of 128 atoms whose images lie 10.2 Å apart. There, at one mean-value k-point, away from Γ, VASP relaxed 30 defect structures with PBEsol, and then, with r²SCAN, the best at each charge that the defect held. A relaxation stops, often at its first step in the second functional, once it is predicted to gain under 4 meV more in the first or 8 meV in the second, and that gain is counted. One that runs out of steps may have up to 50 meV left. The size correction (after Kumagai and Oba) uses a static permittivity of 10.9 to 17.4 by axis.", "Each charge's spin was chosen at a k-point that splits degenerate levels, and in PBEsol unless another came close there, so a higher one may be the true one. Only its likeliest places were calculated, so a lower one may have been missed. Only the nearest neighbours are listed, so longer bonds may be left out.", "The remaining notes are on the crystal's structure and ground state.", "A real form can lie above another if it is made at high pressure or temperature. DFT can also misrank two forms, as r²SCAN puts rutile above anatase, and hcp Co above bcc.", "The gap in r²SCAN is typically 20 to 30% too narrow, by our tests."], "caution": "Some of these results are doubtful; see the notes after them.", "structure": {"cell": {"a": 5.121, "b": 10.196, "c": 14.788}, "sites": [["Ca", "8c", 0.1521, 0.2257, 0.1875], ["Ca", "8c", 0.241, 0.509, 0.5651], ["Si", "8c", 0.1837, 0.23, 0.4373], ["Si", "8c", 0.2272, 0.5163, 0.812], ["N", "8c", 0.0949, 0.5232, 0.2156], ["N", "8c", 0.1486, 0.7231, 0.0354], ["N", "8c", 0.1953, 0.5732, 0.4091], ["N", "8c", 0.2234, 0.1799, 0.8382]], "relaxed_in": "r²SCAN", "starting_structure": "a measured one from the Crystallography Open Database"}, "values": {"host_band_gap_eV": 4.75, "stable_charges": null, "transition_levels": [{"charges": "+4/+2", "above_valence_band_eV": 1.76, "below_conduction_band_eV": 2.99}, {"charges": "+2/0", "above_valence_band_eV": 2.47, "below_conduction_band_eV": 2.28}, {"charges": "0/-1", "above_valence_band_eV": 2.64, "below_conduction_band_eV": 2.11}, {"charges": "-1/-4", "above_valence_band_eV": null, "below_conduction_band_eV": null}]}, "ground_state": {"method": "r²SCAN", "program": "our DFT code", "energy_above_hull_meV_per_atom": 14, "magnetic_order": "none"}, "notes_on_the_results": {"notes": ["VASP then ran HSE06 on nine of the defect's structures and on the perfect cell, with the atoms held. Those are the states that were stable in r²SCAN or might become so, and the hybrid hasn't tested any other charge. The valence-band top is the perfect cell's highest level, moved by r²SCAN's step from its k-point to the true top, and the gap of 4.7 eV is HSE06's by our DFT code.", "The study in r²SCAN has these doubts. The closed shell at a charge of −2 came out unstable beside a stable open one, from whose structure it wasn't started. So a lower form or spin of it may have been missed, and its energy and levels aren't settled. The hybrid ran only on its structures, so a level beside a charge of −2 isn't settled here either.", "As the Fermi level rises through the gap, the defect's charge seems to go from +4 to +2, then 0, then −1, then −4. (+4/+2) lies 1.76 eV above the valence-band top and 2.99 eV below the conduction-band bottom. It takes more than one electron at once (negative U), and there the charge +3 lies 1.04 eV higher. (+2/0) lies 2.47 eV above the valence-band top and 2.28 eV below the conduction-band bottom. It takes more than one electron at once (negative U), and there the charge +1 lies 0.71 eV higher. (0/−1) lies 2.64 eV above the valence-band top and 2.11 eV below the conduction-band bottom. (−1/−4) isn't settled, and came out 4.28 eV above the valence-band top and 0.47 eV below the conduction-band bottom. It takes more than one electron at once (negative U), and there the charge −2 lies 0.32 eV higher and −3 lies 0.06 eV higher.", "Counting from the valence-band top, the study from r²SCAN's energies, in the same gap, has (+4/+2) at 1.80 eV; (+2/0) at 2.46 eV; (0/−1) at 2.62 eV; (−1/−3) at 4.29 eV; (−3/−4) at 4.31 eV. Not all of that study's levels are settled.", "At a charge of +2, it has 3 N at 1.83 Å, and one Ca atom has moved 1.2 Å away from it. At a charge of 0, it has 1 N at 1.70 Å, and 2 N atoms have moved 1.0 to 1.2 Å away from it. At a charge of +4, it has 4 N at 1.63 to 1.91 Å, and one Si atom has moved 1.2 Å away from it. At a charge of −1, with one unpaired electron and 44% of the atoms' spin on one Si, it has 1 N at 1.76 Å, and 2 N atoms have moved 1.1 to 1.3 Å away from it. At a charge of −4, it has 1 N at 1.86 Å and 1 Si at 2.21 Å, and 3 N atoms have moved 1.0 to 1.4 Å off their sites.", "At a charge of 0 at least one starting structure didn't settle, or rearranged the whole cell, and is left out.", "HSE06 often makes so wide a gap too narrow, by a few tenths of an eV or, in the widest, by over 2 eV, so levels may lie further from one edge or both than is given, and one just inside the true gap may be missed.", "The remaining notes are on the crystal's structure and ground state.", "The crystal lies 14 meV per atom above another structure of this formula, one from our own calculations in space group P2_12_12_1."]}, "run_times": {"this_property": ["Our DFT code, r²SCAN single point (64 atoms, 16 k-points): 15 s on 16 vCPUs (AMD EPYC).", "Our DFT code, HSE06 single point with band energies (64 atoms, 8 k-points, bands at 1 k-point): 3.4 min on 32 vCPUs (AMD EPYC).", "Our DFT code, r²SCAN single point with band energies (64 atoms, 30 k-points, bands at 4 k-points): 25 s on 16 vCPUs (AMD EPYC).", "Our DFT code, r²SCAN DFPT Γ-point phonons, permittivity and Born charges with their ground state (64 atoms, 16 k-points, further k-points of its own for the field's response): 5.7 min on 16 vCPUs (AMD EPYC).", "pydefect, finite-size charge corrections, 42 runs: 2 to 4 s each on 4 vCPUs (AMD EPYC), summing to 2.1 min.", "Its runs, timed or not, include those on the perfect crystal, and the semilocal search for the defect's structures."]}}